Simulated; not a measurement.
{"formula": "Ba2InSn3", "space_group": "Fmmm", "property": "Bader charges", "method": {"name": "r²SCAN, with Bader's analysis of the density", "program": "our DFT code", "known_error": "In our tests on over 100 crystals, our DFT code's and VASP's mean charges of an element differed by 0.01 e in the median, and by about 0.3 e at most, in perchlorates, where our DFT code's match a calculation with all the electrons."}, "notes": ["A Bader charge is not an oxidation state: in a salt it's usually smaller, and in an alloy it also counts how the atoms share the space.", "Our own script averages the atoms' charges, and gives any maximum of the density on a bond between two like atoms of a non-metal or metalloid to those atoms.", "Electrons between the atoms, as in an electride, count as an atom's unless the density has a maximum there.", "The values leave out spin–orbit coupling."], "caution": "The crystal's structure or ground state is in some doubt; see the notes after the results.", "values": {"mean_charges_e": {"Ba": 1.25, "In": -0.36, "Sn": -0.71}, "mean_basin_volumes_Å3": {"Ba": 31.1, "In": 34.6, "Sn": 39.5}}, "structure": {"cell": {"a": 10.066, "b": 10.26, "c": 16.671}, "sites": [["Ba", "8f", 0.25, 0.25, 0.25], ["Ba", "8g", 0.2422, 0, 0], ["In", "8i", 0, 0, 0.3353], ["Sn", "8i", 0, 0, 0.165], ["Sn", "16m", 0, 0.2435, 0.4143]], "relaxed_in": "r²SCAN", "starting_structure": "a calculated one from the Alexandria database"}, "ground_state": {"method": "r²SCAN", "program": "our DFT code", "energy_above_hull_meV_per_atom": 89, "magnetic_order": "none"}, "notes_on_the_results": {"notes": ["The remaining notes are on the crystal's structure and ground state.", "Another structure of this formula, one from Alexandria in space group Cm, lies 63 meV per atom below the crystal."]}, "run_times": {"this_property": ["Our DFT code, r²SCAN single point with Bader charges (12 atoms, 200 k-points): 21 s on 16 vCPUs (Intel Xeon)."]}}